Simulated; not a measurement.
{"material": "amorphous C₉₅H₅ at 3.254 g/cm³", "family": "covalent amorphous films", "design": {"base": "C", "second": "H", "second_percent": 5, "third": null, "third_percent": 0, "fourth": null, "fourth_percent": 0, "packing": 96}, "nominal_atomic_percent": {"C": 95.0, "H": 5.0}, "method": "One cell of this glass, which learned potentials quenched from the melt and DFT then relaxed. One cell's values scatter about the glass's. Springs hindered gas molecules from forming while it was hot, and where there is Si they also hinder any O from bonding to C or H. The density is an input. So fast a quench leaves far more dangling bonds than a real film has, and the composition may really crystallise or unmix. VASP then calculated the cells in r²SCAN+rVV10 at one k-point, without spin. A cell counts as relaxed if no force is over 0.15 eV/Å. A learned potential proposes how the ions follow a strain or a field, and directions in which it slides are pinned. That can leave one cell's modulus a fifth too high. The moduli are Voigt's averages, an upper bound. Neighbours are counted within 0.4 Å of the sum of their covalent radii but not across four-membered rings, and their means are over the atoms other than hydrogen. The mean bond length averages each kind of bond's median, and leaves out bonds to hydrogen. The formation energy is from the elements' crystals and molecules, whose runs had their own cutoff and k-meshes, with no correction. The electrons' responses are plain r²SCAN's. The spectrum is of independent electrons on a finer mesh, with the empty bands raised by HSE06's shift. The index is at 633 nm, from ε∞ in a finite field, with that spectrum's dispersion. A defect's absorption can pull a cell's index below √ε∞.", "check_against_measurements": {"summary": "Against measurements on deposited films, at their measured densities, this method's mean error, and its root-mean-square error in a change, were: Young's modulus 15% high and 31% (9 cases, and 4 with no value); index 31% high and 76% (10 cases, and 7 with no value); dielectric constant κ 4% low and 23% (13 cases, and 1 with no value). Over amorphous materials of all sorts, they were 1% high and 2% for 50 bond lengths, and 1% high and 13% for 53 coordination numbers. The index did no better than predicting no change. No formation energy or thermal conductivity was compared.", "properties": {"Young's modulus": {"bar": "missed, with an error in a change of 31%, against a bar of 22% and 143% for predicting no change", "least_change_taken_as_resolved": "37%"}, "dielectric constant κ": {"bar": "missed, with an error in a change of 23%, against a bar of 15% and 40% for predicting no change", "least_change_taken_as_resolved": "27%"}, "mean bond length": {"bar": "missed, with an error in a change of 2.7% among films, against a bar of 2% and 22% for predicting no change", "least_change_taken_as_resolved": "4%"}, "mean coordination number": {"bar": "missed, with an error in a change of 13% (15% among films), against a bar of 10% and 69% for predicting no change", "least_change_taken_as_resolved": "17%"}}, "failed": {"refractive index": "an error in a change of 76%, against a bar of 3.5% and 18% for predicting no change"}}, "atoms_in_the_cell": {"C": 97, "H": 4}, "density_g_per_cm3": 3.254, "youngs_modulus_gpa": 763.148, "mean_coordination": 3.753, "mean_bond_length_angstrom": 1.516, "formation_energy_ev_per_atom": 0.628, "pressure_gpa": 13.499, "bulk_modulus_gpa": 377.968, "shear_modulus_gpa": 327.958, "hse06_gap_between_levels_at_gamma_ev": 0.482, "failures": ["It gave no response to a field. Its gap in r²SCAN is under 0.25 eV, which is too narrow for a finite field."], "structure_from_the_learned_potential": {"cubic_cell_side_angstrom": 8.418, "positions_angstrom": {"C": [[0.424, 3.329, 8.023], [8.044, 5.135, 5.178], [6.89, 2.008, 7.925], [0.259, 2.858, 3.822], [2.78, 6.835, 1.92], [1.139, 5.023, 4.992], [3.755, 4.944, 0.528], [7.974, 3.173, 2.427], [7.732, 5.743, 2.307], [5.858, 1.176, 5.101], [1.684, 2.253, 5.953], [0.23, 1.533, 5.497], [3.784, 7.931, 4.974], [2.428, 0.071, 5.345], [7.936, 0.085, 5.738], [5.736, 1.273, 1.572], [7.105, 5.551, 3.812], [8.405, 8.065, 8.183], [6.069, 3.997, 6.159], [2.259, 4.685, 0.371], [1.716, 7.339, 6.041], [4.291, 2.156, 3.124], [4.244, 5.112, 7.419], [4.034, 6.382, 1.163], [6.293, 0.713, 7.454], [1.581, 0.34, 3.881], [8.285, 2.058, 0.049], [1.593, 6.424, 4.636], [6.181, 6.932, 8.367], [4.125, 0.135, 0.217], [5.361, 4.299, 4.921], [4.342, 8.103, 3.671], [3.729, 2.362, 4.429], [2.617, 6.115, 3.502], [6.492, 4.641, 0.289], [4.594, 1.775, 5.414], [1.906, 4.704, 6.351], [2.04, 3.494, 2.534], [2.43, 2.756, 4.759], [6.468, 6.294, 6.964], [0.706, 7.362, 3.83], [6.769, 0.282, 1.412], [4.791, 4.986, 2.788], [4.081, 4.808, 5.012], [5.744, 2.057, 2.868], [2.628, 8.226, 0.049], [0.557, 7.857, 1.422], [4.513, 4.11, 1.567], [8.041, 4.498, 0.186], [1.522, 4.62, 1.713], [1.915, 3.366, 8.257], [2.023, 1.006, 7.932], [7.917, 2.784, 5.11], [0.495, 1.351, 4.06], [2.582, 1.244, 6.523], [2.398, 2.165, 0.482], [1.718, 2.077, 1.863], [4.642, 7.17, 0.003], [5.991, 4.46, 3.592], [5.798, 4.957, 7.287], [1.547, 3.606, 3.964], [6.904, 8.182, 0.044], [1.436, 3.383, 6.886], [4.477, 7.211, 5.911], [6.53, 6.924, 4.242], [4.474, 0.613, 1.513], [4.843, 1.166, 7.766], [3.77, 0.769, 2.734], [5.919, 7.15, 5.793], [3.397, 4.648, 6.245], [0.218, 7.506, 6.602], [7.443, 3.901, 5.671], [6.455, 5.956, 1.172], [2.064, 8.067, 1.475], [4.03, 1.587, 6.638], [8.029, 0.573, 2.022], [1.742, 5.909, 2.315], [6.452, 1.344, 3.895], [0.215, 5.586, 7.812], [6.482, 0.242, 6.064], [6.47, 3.326, 2.54], [5.475, 7.332, 3.179], [5.227, 6.241, 2.086], [3.941, 6.65, 7.18], [3.703, 5.271, 3.75], [5.79, 3.588, 1.115], [0.594, 0.925, 8.021], [0.006, 4.481, 1.696], [2.458, 6.939, 7.379], [0.477, 6.713, 2.422], [5.742, 2.243, 0.405], [2.287, 0.751, 2.542], [7.937, 6.144, 6.668], [7.805, 7.853, 4.324], [0.133, 1.983, 1.603], [7.71, 0.677, 3.515], [1.674, 5.63, 7.729]], "H": [[3.111, 3.535, 2.496], [5.656, 3.051, 6.45], [6.953, 2.695, 7.129], [3.466, 2.251, 0.638]]}}, "structure_relaxed_by_dft": {"cubic_cell_side_angstrom": 8.418, "positions_angstrom": {"C": [[0.428, 3.33, 8.027], [8.048, 5.15, 5.204], [6.906, 2.021, 7.912], [0.253, 2.869, 3.824], [2.792, 6.822, 1.972], [1.149, 5.026, 5.005], [3.741, 4.931, 0.534], [7.979, 3.172, 2.425], [7.731, 5.742, 2.321], [5.87, 1.205, 5.073], [1.685, 2.257, 5.953], [0.204, 1.516, 5.492], [3.791, 7.937, 5.002], [2.425, 0.076, 5.339], [7.922, 0.085, 5.72], [5.758, 1.334, 1.513], [7.109, 5.541, 3.823], [8.382, 8.075, 8.057], [6.079, 4.006, 6.182], [2.253, 4.686, 0.377], [1.715, 7.345, 6.041], [4.307, 2.142, 3.098], [4.235, 5.101, 7.422], [4.043, 6.367, 1.183], [6.28, 0.744, 7.422], [1.591, 0.334, 3.894], [8.293, 2.05, 0.071], [1.605, 6.426, 4.645], [6.184, 6.938, 8.366], [4.145, 0.126, 0.2], [5.357, 4.244, 4.918], [4.392, 8.096, 3.704], [3.709, 2.356, 4.401], [2.639, 6.161, 3.486], [6.491, 4.663, 0.287], [4.598, 1.818, 5.384], [1.892, 4.688, 6.345], [2.039, 3.494, 2.545], [2.421, 2.758, 4.757], [6.463, 6.3, 6.974], [0.703, 7.356, 3.843], [6.754, 0.317, 1.345], [4.811, 4.962, 2.792], [4.062, 4.77, 5.006], [5.762, 2.075, 2.836], [2.627, 8.221, 0.059], [0.561, 7.863, 1.47], [4.512, 4.08, 1.569], [8.041, 4.493, 0.189], [1.517, 4.617, 1.72], [1.907, 3.366, 8.263], [2.031, 1.007, 7.927], [7.922, 2.79, 5.112], [0.492, 1.353, 4.056], [2.585, 1.254, 6.515], [2.401, 2.165, 0.479], [1.726, 2.072, 1.867], [4.64, 7.157, 0.002], [6.004, 4.446, 3.584], [5.788, 4.967, 7.294], [1.536, 3.609, 3.967], [6.893, 8.208, 8.41], [1.418, 3.384, 6.892], [4.462, 7.196, 5.935], [6.506, 6.885, 4.26], [4.563, 0.532, 1.506], [4.843, 1.197, 7.745], [3.815, 0.751, 2.715], [5.911, 7.163, 5.817], [3.375, 4.602, 6.237], [0.21, 7.508, 6.594], [7.457, 3.897, 5.694], [6.468, 5.976, 1.187], [2.072, 8.061, 1.486], [4.03, 1.634, 6.62], [8.027, 0.553, 2.016], [1.737, 5.898, 2.322], [6.454, 1.341, 3.869], [0.221, 5.595, 7.818], [6.469, 0.245, 6.04], [6.482, 3.336, 2.528], [5.432, 7.247, 3.266], [5.242, 6.238, 2.101], [3.93, 6.628, 7.198], [3.715, 5.262, 3.752], [5.802, 3.612, 1.102], [0.588, 0.921, 7.987], [0.003, 4.481, 1.698], [2.453, 6.938, 7.382], [0.475, 6.708, 2.441], [5.734, 2.282, 0.366], [2.31, 0.744, 2.528], [7.932, 6.125, 6.633], [7.79, 7.841, 4.321], [0.14, 1.971, 1.613], [7.712, 0.652, 3.499], [1.667, 5.628, 7.727]], "H": [[3.097, 3.551, 2.562], [5.642, 3.082, 6.514], [7.0, 2.719, 7.131], [3.468, 2.259, 0.624]]}}, "run_times": ["melt and quenches on learned NEPs in LAMMPS, and an anneal on PET-MAD-S 1.6, 6 runs (101 to 106 atoms): 6,155 to 6,632 s each on 4 vCPUs (AMD EPYC).", "r²SCAN+rVV10 relaxation in VASP, 6 runs (101 to 106 atoms): 161 to 1,850 s each on 16 vCPUs (AMD EPYC, Intel Xeon).", "r²SCAN response to a field in VASP, with no result, 3 runs: 66 to 185 s each on 16 vCPUs (AMD EPYC, Intel Xeon).", "r²SCAN+rVV10 elastic constants in VASP, 6 runs (101 to 106 atoms): 411 to 1,973 s each on 16 vCPUs (AMD EPYC, Intel Xeon).", "HSE06 levels in VASP, 4 runs (101 to 106 atoms): 52 to 277 s each on 16 vCPUs (AMD EPYC).", "r²SCAN optical spectrum in VASP, 4 runs (101 to 106 atoms): 226 to 703 s each on 16 vCPUs (AMD EPYC).", "r²SCAN response to a field in VASP (102 atoms): 1,029 s on 16 vCPUs (Intel Xeon).", "r²SCAN+rVV10 force constants in VASP (102 atoms): 640 s on 16 vCPUs (AMD EPYC)."]}